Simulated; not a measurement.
{"formula": "Ti4Nb2C3P3", "space_group": "C2/c", "property": "relaxed structure and formation energy", "method": {"name": "r²SCAN", "program": "dft", "known_error": "On compounds other than oxides and halides in our tests, it missed measured formation enthalpies by 0.06 eV per atom and volumes by 1.6% on average. Its competing phases and elements may have used any of our builds. Put on one zero, their energies agreed within 0.13 meV per atom in nine of ten, but about one magnetic run in fifty ended in another state."}, "notes": ["A learned potential took the relaxation's first steps, and DFT finished it. No distortion of lower symmetry was looked for, except any that an order of spins or orbitals brings, so the crystal may be unstable against one.", "The hull is built from a list of measured and predicted phases of these elements, in the same method. Most of those were relaxed by a learned potential and then loosely by DFT, which in a few left the potential's cell as it was.", "In our tests the cohesive energies of 22 transition metals missed by 0.4 eV per atom on average, and a compound carries its elements' errors in proportion.", "The states at the Fermi level are averaged over about 0.1 eV.", "A label such as Ti1 counts that element's sites, in the structure's order.", "The formation energy is relative to ω-Ti (lower in r²SCAN than its usual form), bcc Nb, graphite and black P (measured enthalpies usually start from red P or else from white P, which lies higher).", "Our list of phases has no other structure of this formula, so none was compared."], "structure": {"cell": {"a": 9.677, "b": 5.59, "c": 11.91, "beta": 105.72}, "sites": [["Ti", "8f", 0.1171, 0.0811, 0.1012], ["Ti", "8f", 0.2152, 0.0846, 0.3988], ["Nb", "8f", 0.0504, 0.4158, 0.898], ["C", "4c", 0.25, 0.25, 0], ["C", "8f", 0.085, 0.2454, 0.5], ["P", "4e", 0, 0.9255, 0.25], ["P", "8f", 0.1713, 0.4122, 0.2504]], "relaxed_in": "r²SCAN", "before_relaxation": {"source": "a calculated one from the Open Quantum Materials Database", "space_group": "C2/c", "cell": {"a": 9.668, "b": 5.582, "c": 11.967, "beta": 105.63}, "sites": [["Ti", "8f", 0.1169, 0.0817, 0.1008], ["Ti", "8f", 0.2156, 0.0847, 0.3992], ["Nb", "8f", 0.0501, 0.4155, 0.8975], ["C", "4c", 0.25, 0.25, 0], ["C", "8f", 0.0849, 0.2456, 0.5], ["P", "4e", 0, 0.9283, 0.25], ["P", "8f", 0.1722, 0.4118, 0.2503]]}}, "values": {"formation_energy_eV_per_atom": -1.086, "energy_above_hull_meV_per_atom": 0, "cohesive_energy_eV_per_atom": 6.47, "band_gap_eV": 0.0, "states_at_fermi_level_per_eV_per_atom": 0.31, "unenhanced_sommerfeld_coefficient_mJ_per_K2_per_mol_of_atoms": 0.74, "density_g_per_cm3": 5.42, "volume_Å3_per_atom": 12.92, "magnetic_order": "none", "dimensions_of_bonding": 3, "is_polar": false, "nearest_neighbours_Å": {"Ti–C": 2.16, "Nb–C": 2.19, "Ti–P": 2.5}, "neighbours": {"Ti1 and Ti2": "3 C at 2.16 to 2.20 Å, 3 P at 2.50 to 2.52 Å, 6 Ti at 2.97 to 3.41 Å and 4 Nb at 2.99 to 3.25 Å [TiC₃P₃ octahedron, angles 79 to 95°]", "Nb": "3 C (1 at 2.19 and 2 at 2.23 Å), 3 P (2 at 2.55 and 1 at 2.57 Å), 8 Ti at 2.99 to 3.25 Å and 2 Nb at 3.00 and 3.39 Å [NbC₃P₃ octahedron, angles 81 to 95°]", "C1": "2 Nb at 2.19 Å and 4 Ti at 2.20 Å", "C2": "4 Ti (2 at 2.16 and 2 at 2.20 Å) and 2 Nb at 2.23 Å", "P1 and P2": "4 Ti at 2.50 to 2.52 Å and 2 Nb at 2.55 to 2.57 Å"}, "lowest_mixture_of_other_formulas": [{"formula": "Ti5NbC6", "space_group": "C2/m", "share_of_atoms": 0.5, "formation_energy_eV_per_atom": -0.95, "structure_is_from": "Alexandria"}, {"formula": "NbP", "space_group": "I4_1md", "share_of_atoms": 0.25, "formation_energy_eV_per_atom": -1.107, "structure_is_from": "the Materials Project"}, {"formula": "TiP", "space_group": "P6_3/mmc", "share_of_atoms": 0.25, "formation_energy_eV_per_atom": -1.314, "structure_is_from": "the Materials Project"}], "energy_above_that_mixture_meV_per_atom": -5}, "notes_on_the_results": {"notes": ["Through its 3 C and 3 P, each Ti shares a face with 1 Ti, edges with 5 Ti and 4 Nb, and corners with 5 Ti (Ti–C/P–Ti 138 to 180°) and 4 Nb. Through its 3 C and 3 P, Nb shares a face with 1 Nb, edges with 8 Ti and 1 Nb, and corners with 8 Ti and 1 Nb (Nb–C–Nb 180°).", "No lower state came from starting with parallel spins."]}, "run_times": {"relaxation_and_ground_state": ["The learned potential PET-MAD, first guess at the structure, which DFT may not use (24 atoms): 11 s on 4 vCPUs (AMD EPYC).", "r²SCAN single point (24 atoms, 32 k-points, spin-polarised): 63 s on 4 vCPUs (Intel Xeon).", "r²SCAN single point, 4 runs (24 atoms): from 13 s (120 k-points, light settings) to 27 s (288 k-points) on 16 vCPUs (Intel Xeon), summing to 77 s.", "r²SCAN relaxation (24 atoms, 144 k-points, 5 steps): 11 s on 16 vCPUs (AMD EPYC).", "r²SCAN single point with band energies (24 atoms, 144 k-points, bands at 219 k-points): 49 s on 16 vCPUs (Intel Xeon).", "Together these used 41 vCPU-minutes."]}}